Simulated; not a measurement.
{"formula": "MgNi2", "space_group": "P6_3/mmc", "property": "magnetic ordering temperature, exchange couplings and magnons", "method": {"name": "r²SCAN linear response, with a classical Monte Carlo", "program": "The DFT code and UppASD 6.0.2"}, "notes": ["The spins are turned slightly, with all the electrons free to relax, and the energy is mapped on E = −Σ J e·e over pairs of unit vectors, so a positive J favours parallel spins.", "The Curie–Weiss temperature is much rougher than an ordering temperature, and can have the wrong sign where couplings compete.", "A coupling's neighbours are the number of such pairs that an atom of its first site has, on average.", "An element's sites are numbered as they come in the structure.", "The remaining notes are on the crystal's structure and ground state.", "A crystal with this formula and space group has been made, but this one began from another, predicted structure, and needn't have the same arrangement of atoms."], "caution": "Some of these results are doubtful; see the notes after them.", "structure": {"cell": {"a": 4.778, "c": 7.788}, "sites": [["Mg", "4f", "1/3", "2/3", 0.0638], ["Ni", "2a", 0, 0, 0], ["Ni", "6h", 0.8306, 0.6612, 0.25]], "relaxed_in": "r²SCAN", "starting_structure": "a calculated one from the Alexandria database"}, "values": {"curie_temperature_K": 144, "mean_field_temperature_K": 232, "curie_weiss_temperature_K": 231, "model_keeps_the_order": true, "magnon_bandwidth_meV": 597, "mean_spins_with_what_they_induce_μB": {"Ni1": 0.46, "Ni2": 0.33}, "chief_couplings": [{"pair": "Ni2–Ni2", "distance_Å": 2.35, "neighbours": 2, "J_meV": 11.3}, {"pair": "Ni2–Ni2", "distance_Å": 2.43, "neighbours": 2, "J_meV": 0.6}, {"pair": "Ni2–Ni2", "distance_Å": 4.14, "neighbours": 4, "J_meV": 0.32}, {"pair": "Ni2–Ni2", "distance_Å": 4.14, "neighbours": 4, "J_meV": -0.29}, {"pair": "Ni2–Ni2", "distance_Å": 4.78, "neighbours": 4, "J_meV": -2.0}, {"pair": "Ni2–Ni2", "distance_Å": 4.78, "neighbours": 2, "J_meV": -0.9}, {"pair": "Ni2–Ni2", "distance_Å": 4.8, "neighbours": 2, "J_meV": 2.0}, {"pair": "Ni1–Ni2", "distance_Å": 2.4, "neighbours": 6, "J_meV": 12.9}, {"pair": "Ni1–Ni2", "distance_Å": 4.12, "neighbours": 12, "J_meV": 0.42}, {"pair": "Ni1–Ni1", "distance_Å": 3.89, "neighbours": 2, "J_meV": 0.01}, {"pair": "Ni1–Ni1", "distance_Å": 4.78, "neighbours": 6, "J_meV": -0.9}]}, "ground_state": {"method": "r²SCAN", "program": "dft", "energy_above_hull_meV_per_atom": 0, "magnetic_order": "ferromagnetic", "kind_of_order_is_decided_in_this_method": false}, "notes_on_the_results": {"notes": ["In this calculation it is a metal.", "All of one atom's couplings add up to: Ni1 +82.0, Ni2 +49.9 meV. The model fades them out between 12 and 24 Å, and each sum is of the faded ones, though the chief couplings are given whole.", "In the model this order is stable against every small turn, so no spiral, canting or other order lies lower. But the DFT code, with all the couplings that its k-mesh gives and none faded out, warned that the order is unstable. So it is doubtful that the order holds, though the model keeps it.", "Moments this small change their size as they turn, which the model leaves out, so the temperatures may be wrong by a factor of two or more. Couplings that oppose this order cancel 35% of those that favour it. The Monte Carlo's figure is sensitive to errors in that share.", "The magnons are from linear spin-wave theory without anisotropy, and the stiffness D of ħω = Dq² is 217 meV Å², the geometric mean of three principal values that run from 100 to 940. That is an exchange stiffness A of 1.6 pJ/m. But the long waves depend too much on distant couplings for that to be given as a value. The higher magnons would be broadened by the electrons' spin flips. The model holds these small moments at a fixed size, so its magnons may be far off.", "The response is on a k-mesh of 847 points, with a smearing of 0.1 eV.", "A metal's distant couplings converge slowly. In our test on 142 metals of up to 16 atoms, by the force theorem, a k-mesh 1.5 times as fine, with the couplings faded out by 36 Å, changed the mean-field temperature by a median 1%. It changed those stiffnesses and magnon speeds that we would give as values by a median 3%, and one in ten by over 14%, and it reversed the order's stability against small turns in 9 of the metals.", "The remaining notes are on the crystal's structure and ground state.", "The magnetic order is undecided, since the lowest states are too close to rank with confidence. DFT often gives a metal weak moments that the real one lacks, so this one's may not be real."]}, "run_times": {"this_property": ["r²SCAN single point (12 atoms, 144 k-points, spin-polarised, light settings): 16 s on 4 vCPUs (Intel Xeon).", "r²SCAN single point with exchange couplings (12 atoms, 847 k-points, spin-polarised): 13 min on 16 vCPUs (Intel Xeon).", "UppASD, classical Heisenberg Monte Carlo temperature scan with the model's ground state and spin waves (8 spins and 12,024 couplings per cell, supercells of some thousands of spins): 7.8 min on 4 vCPUs (AMD EPYC).", "Together these used 3.9 vCPU-hours."]}}